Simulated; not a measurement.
{"formula": "Ba2Pt6GeSi", "space_group": "C2/m", "property": "Bader charges", "method": {"name": "r²SCAN, with Bader's analysis of the density", "program": "our DFT code", "known_error": "In our tests on over 100 crystals, our DFT code's and VASP's mean charges of an element differed by 0.01 e in the median, and by about 0.3 e at most, in perchlorates, where our DFT code's match a calculation with all the electrons."}, "notes": ["Sites are numbered by element in the order of the structure's list, and are given only where an element's atoms differ by 0.05 e or more.", "A Bader charge is not an oxidation state: in a salt it's usually smaller, and in an alloy it also counts how the atoms share the space.", "Our own script averages the atoms' charges, and gives any maximum of the density on a bond between two like atoms of a non-metal or metalloid to those atoms.", "Electrons between the atoms, as in an electride, count as an atom's unless the density has a maximum there.", "The values leave out spin–orbit coupling."], "values": {"mean_charges_e": {"Ba": 1.38, "Pt": -0.74, "Ge": 0.44, "Si": 1.27}, "charges_of_unlike_sites_e": {"Pt1": -0.69, "Pt2": -0.77}, "mean_basin_volumes_Å3": {"Ba": 24.7, "Pt": 23.1, "Ge": 15.2, "Si": 10.6}}, "structure": {"cell": {"a": 12.199, "b": 5.698, "c": 7.97, "beta": 129.52}, "sites": [["Ba", "4i", 0.2544, 0, 0.8236], ["Pt", "4i", 0.2517, 0, 0.3551], ["Pt", "8j", 0.039, 0.2486, 0.2968], ["Ge", "2a", 0, 0, 0], ["Si", "2d", 0, 0.5, 0.5]], "relaxed_in": "r²SCAN", "starting_structure": "a calculated one from the Alexandria database"}, "ground_state": {"method": "r²SCAN", "program": "our DFT code", "energy_above_hull_meV_per_atom": 25, "magnetic_order": "none"}, "run_times": {"this_property": ["Our DFT code, r²SCAN single point with Bader charges (10 atoms, 400 k-points): 19 s on 16 vCPUs (AMD EPYC)."]}}